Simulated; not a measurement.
{"series": "Reductive elimination of H–Cl from MoHCl3Z2 (Z neutral), in the gas", "what_changes": "the ligand Z, which stays", "about": "These values are gathered from the members' own records, and the series may have further members that aren't given here. A pair of members is compared in the methods that have both. The methods disagree on it if two put it in opposite orders, each by more than any stated margin, and it's otherwise too close to tell if one is within that margin. Signs are counted likewise. A percentage is null where the mean size is within the margin. Agreement between methods doesn't show that they're right.", "quantities": [{"quantity": "the reaction's enthalpy at 298 K, in kJ/mol", "methods_and_checks": ["Single points, in Gaussian bases, on PBE0-D3(BJ) structures, with shared vibrational and spin–orbit terms. CCSD(T) is in a triple-zeta basis, with MP2's correction to quadruple zeta. A member may never have been made. The check that follows covers only the members that are marked as within it. On 16 measured enthalpies of reductive elimination (of H2, CH4, SiH4 or a halogen, mostly from groups 13 and 14), ωB97M-V is off by a mean of 11 kJ/mol (3.7%), and passes the marks that were set beforehand."], "members": [{"member": "MoHCl3(PMe3)2 (Z = PMe3, trimethylphosphine)", "note": "The methods disagree on the spin of MoCl2(PMe3)2: the triplet is lower in r²SCAN-D4 and ωB97M(2). Every value is for the quintet.", "ωB97M-V": 144.2, "PBE0-D3(BJ)": 156.8, "r²SCAN-D4": 175.3, "ωB97M(2)": 161.1}, {"member": "MoHCl3(NCMe)2 (Z = NCMe, acetonitrile)", "ωB97M-V": 81.3, "PBE0-D3(BJ)": 84.1, "ωB97M(2)": 94.0, "CCSD(T)": 87.7}, {"member": "MoHCl3(thf)2 (Z = thf, tetrahydrofuran)", "ωB97M-V": 92.9, "PBE0-D3(BJ)": 99.1, "r²SCAN-D4": 128.1, "ωB97M(2)": 103.3}]}, {"quantity": "the saddle point's enthalpy over the separate reactants at 298 K, in kJ/mol", "methods_and_checks": ["Single points, in Gaussian bases, on PBE0-D3(BJ) structures, with shared vibrational and spin–orbit terms. CCSD(T) is in a triple-zeta basis, with MP2's correction to quadruple zeta. A member may never have been made. The check that follows covers only the members that are marked as within it. A check on 9 measured activation energies (of β-hydride elimination from alkyls of B, Al and Ga, and of the decay of SiH4, Si2H6 and GeH4) missed its marks, as only 5 gave a saddle in PBE0. With ωB97M-V added for such saddles, 9 of the same cases give one, and ωB97M-V is off by a mean of 10 kJ/mol (6.3%), and most on Si2H6, whose saddle lies under its products. Its changes between like molecules are 83% off, and too few are clear for a verdict."], "members": [{"member": "MoHCl3(PMe3)2 (Z = PMe3, trimethylphosphine)", "note": "The saddle is a triplet, and leads to products of that spin or to their complex. Reaching the quintet product needs a change of spin, and a saddle in that spin may lie lower. The methods disagree on the spin of MoCl2(PMe3)2: the triplet is lower in r²SCAN-D4 and ωB97M(2). Every value is for the quintet.", "ωB97M-V": 171.9, "PBE0-D3(BJ)": 181.0, "r²SCAN-D4": 189.9, "ωB97M(2)": 176.2}, {"member": "MoHCl3(NCMe)2 (Z = NCMe, acetonitrile)", "note": "The saddle is a triplet, and leads to products of that spin or to their complex. Reaching the quintet product needs a change of spin, and a saddle in that spin may lie lower.", "ωB97M-V": 143.2, "PBE0-D3(BJ)": 126.4, "r²SCAN-D4": 129.6, "ωB97M(2)": 147.4, "CCSD(T)": 149.4}, {"member": "MoHCl3(thf)2 (Z = thf, tetrahydrofuran)", "note": "The saddle is a triplet, and leads to products of that spin or to their complex. Reaching the quintet product needs a change of spin, and a saddle in that spin may lie lower.", "ωB97M-V": 175.6, "PBE0-D3(BJ)": 191.9, "r²SCAN-D4": 220.3, "ωB97M(2)": 191.1}], "agreement": {"margin": 4.0, "all methods": {"on_each_member's_sign": {"agree": 3, "disagree": 0}, "on_each_pair's_order": {"agree": 2, "disagree": 0, "too_close_to_tell": 1}}, "PBE0-D3(BJ) against ωB97M-V": {"on_each_member's_sign": {"agree": 3, "disagree": 0}, "on_each_pair's_order": {"agree": 2, "disagree": 0, "too_close_to_tell": 1}, "mean_difference": 2.87, "mean_absolute_difference_as_percent_of_the_mean_size": 8.6, "mean_absolute_difference_in_changes_between_members_as_percent_of_their_mean_size": 102.2}, "r²SCAN-D4 against ωB97M-V": {"on_each_member's_sign": {"agree": 3, "disagree": 0}, "on_each_pair's_order": {"agree": 2, "disagree": 0, "too_close_to_tell": 1}, "mean_difference": 16.4, "mean_absolute_difference_as_percent_of_the_mean_size": 15.5, "mean_absolute_difference_in_changes_between_members_as_percent_of_their_mean_size": 179.9}, "ωB97M(2) against ωB97M-V": {"on_each_member's_sign": {"agree": 3, "disagree": 0}, "on_each_pair's_order": {"agree": 2, "disagree": 0, "too_close_to_tell": 1}, "mean_difference": 8.0, "mean_absolute_difference_as_percent_of_the_mean_size": 4.9, "mean_absolute_difference_in_changes_between_members_as_percent_of_their_mean_size": 34.9}}}]}